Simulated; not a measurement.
{"material": "amorphous SiO₂/largely crystalline HfO₂ with an oxide layer of 50% Lu and 50% Nb, at 3.6×10¹⁴ cations/cm²", "family": "thinner and thicker dipole layers between amorphous silica and largely crystalline hafnia", "design": {"dopant": "Lu", "codopant": "Nb", "share": 50, "cations": 4}, "added_cations_1e14_per_cm2": {"Lu": 1.81, "Nb": 1.81}, "method": "Learned potentials made this structure. NEP89 quenched the two films, and PET-MAD relaxed them, and then, with every mass set to 25 u, melted the middle of the stack at 5000 K, held it at 3200 K for 4.5 ps, cooled it to 1400 K in 9 ps and then to 100 K, and relaxed it. r²SCAN at 500 eV (PAW, Γ point, dipole correction) then relaxed it for up to 12 steps, towards 0.12 eV/Å. Atoms tagged 0 stayed where the potentials put them, and those tagged 2 moved as one body. The undoped stacks' and crystalline oxides' values were calculated beforehand in the DFT code, with the same PAW files. A threshold shift is the vacuum step of a blank, which is the same stack with a layer of HfO₂, less this stack's. The blank's layer has as many cations as this one. What HSE06 adds to the blank is taken from a blank with eight. No cell was tested for whether bonds still join the silica to the hafnia.", "check_against_measurements": "At this dose the method failed its check. With La, Al and Y, mean shifts from the blank were 0.165 V off, where predicting no shift gives 0.166, though the three came out in the measured order. From the stack with no layer, which wasn't the check's zero, they were 0.05 V off. The measured values were interpolated or scaled from other doses, and the other elements and quantities are unchecked at this one. No measured shift was compared for Lu. No measured shift was compared for Nb.", "limits": "There is no silicon channel, gate metal or fixed charge, and the layer was put at the interface by hand. The potentials have no explicit long-range electrostatics. PET-MAD's energies favour large dipoles more than r²SCAN's do, so it probably exaggerates differences between layers. The slab's free faces can set its gap. The melt's height is fixed by an assumed volume for each oxide, which the added thickness mostly repeats.", "note": "This is one small glass. Its step scatters from glass to glass by 0.6 to 1.2 V, depending on the layer, so only the mean of many is a prediction. A state's shares are as the DFT code divides it among the atoms, and another division would give other shares.", "zero_of_the_shifts": "The blank only adds HfO₂ to HfO₂, which should shift nothing, yet its vacuum step lies 0.21 ± 0.05 V from that of the stack with no layer, for an unknown cause. So the zero of these shifts is unsure by about that much, and those from the blank were mostly more negative than the measured ones. This layer's mean shift is negative from the blank and positive from the stack with no layer, so the calculation doesn't show which way it moves a threshold.", "threshold_shift_of_all_cells_V": {"mean": -0.045, "standard_error": 0.076, "cells": 127, "mean_from_the_stack_with_no_layer": 0.175}, "r2SCAN": {"vacuum_step_hafnia_less_silica_eV": -1.809, "slab_gap_eV": 3.014, "highest_filled_state_shares": {"O": 0.94, "Si": 0.02, "Hf": 0.03, "Nb": 0.0, "Lu": 0.01}, "lowest_empty_state_shares": {"O": 0.31, "Si": 0.0, "Hf": 0.05, "Nb": 0.64, "Lu": 0.0}, "threshold_shift_V": 0.407, "largest_force_left_eV_per_angstrom": 0.386, "dopants": {"Lu": {"effective_coordination_number": 4.84, "oxygen_bond_angstrom": 2.169, "share_of_its_oxygens_on_Si": 0.64, "share_of_its_oxygens_on_Hf": 0.36}, "Nb": {"effective_coordination_number": 4.57, "oxygen_bond_angstrom": 1.93, "share_of_its_oxygens_on_Si": 0.3, "share_of_its_oxygens_on_Hf": 0.7}}, "Si_O_Si_bridges": 42, "oxygens_on_one_Si": 12, "O_O_bonds": 0}, "structure_from_the_learned_potentials": {"cell_angstrom": [10.5, 10.5, 28.0], "elements": "O O O Si O Si Si Si Si O O O Si O O Si O O Si O Si O O Si O Si O Si O Si O O O O O Si O O Si O Si O O O O O O Si O O O O O O O Si O Si Si Si Si O Si O O O O O Si O O O O Hf O Hf Hf O O O O O O O O O Hf Hf O O O Hf O Hf O O O O Hf O Hf O O O Hf O Hf Hf O O O O Hf Hf Hf O Hf Hf O Hf O O O Hf Hf Hf O O O Hf O Hf O O O O O O O O Hf O O O O O O O O O Nb O Lu Nb Lu O", "tags": "101001111001011111000011000010001111110101010010000100011110101101010100221221221222211121211122222122112111212212211112111122121221112121111222111111111111", "positions_angstrom": [[3.012, 5.215, 10.183], [8.64, 5.703, 7.605], [2.248, 9.768, 9.118], [5.654, 4.928, 6.795], [6.681, 10.021, 8.905], [6.047, 0.987, 9.174], [0.092, 3.204, 11.652], [4.372, 5.233, 11.087], [1.65, 4.801, 9.362], [6.353, 4.644, 8.242], [8.553, 8.902, 7.487], [1.422, 2.384, 12.295], [1.719, 0.686, 8.586], [9.63, 1.858, 11.269], [7.816, 7.526, 13.104], [9.538, 0.228, 11.421], [4.768, 0.758, 10.148], [0.651, 10.335, 11.821], [2.967, 1.622, 6.017], [2.766, 3.223, 5.706], [8.082, 9.222, 8.984], [2.188, 3.916, 8.075], [7.342, 7.958, 9.829], [1.786, 1.017, 11.519], [8.873, 7.211, 5.458], [7.969, 4.474, 8.452], [9.904, 9.843, 5.446], [2.728, 4.519, 6.66], [7.253, 3.41, 12.326], [0.227, 0.651, 5.987], [0.451, 7.987, 6.828], [4.494, 1.259, 5.524], [5.313, 3.951, 10.678], [9.153, 9.977, 9.982], [8.018, 4.374, 10.058], [3.059, 8.389, 9.373], [1.651, 1.497, 9.97], [5.366, 6.521, 10.891], [8.563, 2.838, 6.064], [3.163, 0.214, 12.039], [8.208, 5.837, 6.034], [6.992, 1.992, 10.024], [2.876, 1.287, 7.611], [3.666, 5.241, 15.259], [8.455, 3.114, 7.678], [5.592, 3.574, 5.93], [9.89, 4.244, 12.602], [9.53, 8.482, 6.274], [0.432, 0.506, 7.603], [6.58, 5.996, 5.987], [1.726, 0.815, 5.325], [2.682, 7.942, 10.872], [4.114, 5.325, 6.921], [0.811, 6.047, 8.614], [7.326, 1.817, 5.649], [5.769, 8.005, 10.374], [5.703, 0.936, 12.73], [4.834, 0.158, 11.658], [4.53, 9.008, 15.793], [1.43, 6.865, 7.362], [6.849, 3.429, 10.77], [1.761, 5.754, 6.211], [4.736, 4.838, 14.083], [0.624, 3.982, 10.292], [8.563, 4.352, 5.378], [4.311, 10.48, 16.665], [5.712, 1.647, 7.762], [4.69, 8.428, 9.245], [5.797, 2.002, 6.192], [5.463, 9.12, 11.608], [2.737, 7.598, 7.992], [9.898, 2.016, 5.683], [8.156, 3.054, 20.862], [9.63, 10.053, 22.246], [3.362, 8.697, 14.751], [9.632, 3.053, 22.246], [1.792, 8.303, 21.143], [6.659, 8.35, 19.063], [0.426, 4.801, 22.614], [2.906, 6.553, 20.859], [7.53, 0.914, 15.086], [5.627, 6.555, 20.665], [8.485, 1.304, 22.675], [3.233, 4.803, 22.673], [8.154, 6.556, 20.862], [9.233, 5.764, 15.328], [5.417, 3.153, 18.521], [0.112, 7.151, 15.343], [0.425, 8.304, 22.617], [7.923, 3.656, 14.918], [5.626, 10.053, 20.665], [5.433, 10.046, 18.477], [1.679, 10.457, 16.936], [0.422, 6.7, 18.545], [0.379, 3.052, 20.658], [5.674, 1.302, 22.622], [2.908, 3.053, 20.858], [8.485, 8.305, 22.675], [4.38, 3.052, 22.249], [6.748, 4.758, 19.007], [7.043, 1.304, 21.15], [3.232, 1.304, 22.672], [0.748, 7.661, 13.637], [1.349, 1.337, 18.989], [7.044, 4.804, 21.148], [9.242, 0.01, 17.771], [5.798, 6.551, 18.445], [8.313, 8.506, 17.489], [0.376, 10.052, 20.659], [6.685, 3.093, 17.017], [0.377, 6.554, 20.66], [8.486, 4.806, 22.674], [8.181, 4.589, 16.714], [7.041, 8.304, 21.152], [1.795, 4.801, 21.143], [4.348, 5.13, 18.204], [2.845, 4.71, 16.92], [0.473, 9.836, 18.485], [9.663, 5.074, 18.158], [4.376, 10.052, 22.249], [1.696, 8.265, 19.058], [8.749, 8.604, 15.363], [1.607, 4.852, 18.985], [6.641, 2.328, 13.934], [1.794, 1.303, 21.142], [9.63, 6.554, 22.246], [9.447, 8.144, 19.107], [5.674, 4.802, 22.619], [1.362, 6.122, 16.663], [4.377, 6.552, 22.249], [5.629, 3.052, 20.664], [7.823, 1.301, 17.0], [6.898, 9.946, 17.169], [10.47, 8.208, 17.043], [3.232, 8.303, 22.671], [7.384, 6.577, 17.202], [0.425, 1.304, 22.614], [6.635, 1.315, 18.881], [9.226, 2.763, 17.353], [5.92, 8.997, 14.869], [0.258, 3.312, 18.525], [2.904, 10.053, 20.859], [8.154, 10.054, 20.862], [5.673, 8.303, 22.624], [4.963, 3.223, 14.28], [3.96, 5.144, 12.649], [4.045, 1.143, 18.908], [6.141, 5.58, 14.114], [4.797, 8.123, 17.236], [8.55, 10.227, 12.605], [7.602, 9.069, 13.938], [1.589, 2.986, 17.039], [2.361, 8.587, 12.833], [2.804, 1.332, 17.48], [8.177, 5.234, 13.437], [3.994, 2.879, 17.045]]}, "structure_after_r2SCAN": {"cell_angstrom": [10.5, 10.5, 28.0], "elements": "O O O Si O Si Si Si Si O O O Si O O Si O O Si O Si O O Si O Si O Si O Si O O O O O Si O O Si O Si O O O O O O Si O O O O O O O Si O Si Si Si Si O Si O O O O O Si O O O O Hf O Hf Hf O O O O O O O O O Hf Hf O O O Hf O Hf O O O O Hf O Hf O O O Hf O Hf Hf O O O O Hf Hf Hf O Hf Hf O Hf O O O Hf Hf Hf O O O Hf O Hf O O O O O O O O Hf O O O O O O O O O Nb O Lu Nb Lu O", "tags": "101001111001011111000011000010001111110101010010000100011110101101010100221221221222211121211122222122112111212212211112111122121221112121111222111111111111", "positions_angstrom": [[2.959, 5.199, 10.174], [8.64, 5.703, 7.605], [2.222, 9.77, 9.132], [5.654, 4.928, 6.795], [6.681, 10.021, 8.905], [6.018, 0.966, 9.158], [0.051, 3.189, 11.591], [4.362, 5.254, 10.979], [1.619, 4.789, 9.34], [6.353, 4.644, 8.242], [8.553, 8.902, 7.487], [1.372, 2.398, 12.28], [1.719, 0.686, 8.586], [9.586, 1.852, 11.234], [7.397, 7.402, 12.832], [9.486, 0.222, 11.345], [4.721, 0.741, 10.104], [0.608, 10.354, 11.783], [2.967, 1.622, 6.017], [2.766, 3.223, 5.706], [8.082, 9.222, 8.984], [2.188, 3.916, 8.075], [7.358, 7.962, 9.814], [1.761, 1.042, 11.499], [8.873, 7.211, 5.458], [7.969, 4.474, 8.452], [9.904, 9.843, 5.446], [2.728, 4.519, 6.66], [7.109, 3.359, 12.271], [0.227, 0.651, 5.987], [0.451, 7.987, 6.828], [4.494, 1.259, 5.524], [5.253, 3.94, 10.579], [9.197, 10.002, 9.887], [7.979, 4.35, 10.066], [3.075, 8.411, 9.327], [1.636, 1.516, 9.955], [5.356, 6.515, 10.706], [8.563, 2.838, 6.064], [3.117, 0.208, 11.987], [8.208, 5.837, 6.034], [6.969, 1.958, 10.004], [2.876, 1.287, 7.611], [3.495, 5.234, 15.082], [8.455, 3.114, 7.678], [5.592, 3.574, 5.93], [9.884, 4.267, 12.521], [9.53, 8.482, 6.274], [0.432, 0.506, 7.603], [6.58, 5.996, 5.987], [1.726, 0.815, 5.325], [2.699, 7.87, 10.783], [4.114, 5.325, 6.921], [0.811, 6.047, 8.614], [7.326, 1.817, 5.649], [5.774, 8.022, 10.306], [5.669, 0.923, 12.673], [4.786, 0.161, 11.62], [4.147, 8.855, 15.42], [1.43, 6.865, 7.362], [6.774, 3.393, 10.709], [1.761, 5.754, 6.211], [4.528, 4.646, 13.984], [0.57, 3.953, 10.228], [8.563, 4.352, 5.378], [3.948, 10.334, 16.249], [5.712, 1.647, 7.762], [4.696, 8.51, 9.2], [5.797, 2.002, 6.192], [5.497, 9.132, 11.563], [2.737, 7.598, 7.992], [9.898, 2.016, 5.683], [7.822, 2.902, 20.376], [9.296, 9.901, 21.761], [2.904, 8.512, 14.491], [9.298, 2.901, 21.761], [1.459, 8.151, 20.658], [6.302, 8.193, 18.613], [0.092, 4.649, 22.129], [2.572, 6.401, 20.373], [7.251, 0.763, 14.741], [5.293, 6.403, 20.179], [8.151, 1.152, 22.19], [2.9, 4.651, 22.187], [7.82, 6.404, 20.377], [8.894, 5.796, 15.044], [5.09, 2.982, 18.005], [-0.136, 7.044, 14.922], [0.091, 8.152, 22.132], [8.116, 3.42, 14.681], [5.292, 9.901, 20.18], [5.068, 9.89, 18.038], [1.315, 10.354, 16.421], [0.086, 6.567, 18.066], [0.045, 2.9, 20.173], [5.34, 1.151, 22.136], [2.574, 2.901, 20.373], [8.151, 8.153, 22.19], [4.046, 2.9, 21.763], [6.447, 4.558, 18.43], [6.709, 1.152, 20.665], [2.898, 1.152, 22.186], [0.363, 7.533, 13.159], [1.026, 1.177, 18.522], [6.71, 4.652, 20.663], [8.922, -0.164, 17.341], [5.424, 6.412, 17.975], [7.961, 8.353, 17.013], [0.043, 9.9, 20.174], [6.246, 2.849, 16.34], [0.043, 6.402, 20.174], [8.152, 4.654, 22.189], [7.795, 4.478, 16.33], [6.707, 8.153, 20.666], [1.461, 4.65, 20.658], [3.998, 4.932, 17.88], [2.484, 4.557, 16.595], [0.159, 9.679, 17.995], [9.351, 4.958, 17.68], [4.043, 9.901, 21.764], [1.388, 8.12, 18.581], [8.347, 8.571, 14.967], [1.282, 4.719, 18.518], [6.393, 2.431, 13.97], [1.46, 1.152, 20.657], [9.296, 6.402, 21.761], [9.129, 7.976, 18.622], [5.34, 4.651, 22.134], [1.059, 5.989, 16.212], [4.043, 6.4, 21.764], [5.295, 2.9, 20.179], [7.525, 1.112, 16.637], [6.537, 9.796, 16.765], [10.176, 8.116, 16.576], [2.898, 8.151, 22.185], [7.003, 6.486, 16.773], [0.091, 1.152, 22.129], [6.282, 1.194, 18.429], [8.714, 2.636, 17.253], [5.501, 8.867, 14.494], [-0.105, 3.173, 18.078], [2.571, 9.902, 20.374], [7.82, 9.902, 20.377], [5.339, 8.151, 22.138], [4.494, 3.036, 13.943], [4.044, 5.275, 12.558], [3.691, 1.021, 18.449], [6.104, 4.941, 14.323], [4.412, 7.98, 16.856], [8.446, 10.103, 12.402], [7.209, 9.028, 13.547], [1.19, 2.844, 16.581], [1.988, 8.604, 12.571], [2.442, 1.195, 17.015], [8.086, 5.143, 13.167], [3.61, 2.753, 16.605]]}, "run_times": ["melt and quench of 2 cells with the learned potential PET-MAD, 64 runs (156 atoms): 2,317 to 8,830 s each on 4 vCPUs (AMD EPYC, Intel Xeon).", "r²SCAN relaxation, 128 runs (156 atoms): 82 to 700 s each on 16 vCPUs (AMD EPYC, Intel Xeon).", "HSE06 single point, 4 runs (156 atoms): 394 to 645 s each on 16 vCPUs (AMD EPYC, Intel Xeon)."]}